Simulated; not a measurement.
{"material": "amorphous B₅₃C₄₀Si₇ at 2.475 g/cm³", "family": "covalent amorphous films", "design": {"base": "B", "second": "C", "second_percent": 40, "third": "Si", "third_percent": 7, "fourth": null, "fourth_percent": 0, "packing": 90}, "nominal_atomic_percent": {"B": 53.0, "C": 40.0, "Si": 7.0}, "method": "One cell of this glass, which learned potentials quenched from the melt and DFT then relaxed. One cell's values scatter about the glass's. Springs hindered gas molecules from forming while it was hot, and where there is Si they also hinder any O from bonding to C or H. The density is an input. So fast a quench leaves far more dangling bonds than a real film has, and the composition may really crystallise or unmix. VASP then calculated the cells in r²SCAN+rVV10 at one k-point, without spin. A cell counts as relaxed if no force is over 0.15 eV/Å. A learned potential proposes how the ions follow a strain or a field, and directions in which it slides are pinned. That can leave one cell's modulus a fifth too high. The moduli are Voigt's averages, an upper bound. Neighbours are counted within 0.4 Å of the sum of their covalent radii but not across four-membered rings, and their means are over the atoms other than hydrogen. The mean bond length averages each kind of bond's median, and leaves out bonds to hydrogen. The formation energy is from the elements' crystals and molecules, whose runs had their own cutoff and k-meshes, with no correction. The electrons' responses are plain r²SCAN's. The spectrum is of independent electrons on a finer mesh, with the empty bands raised by HSE06's shift. The index is at 633 nm, from ε∞ in a finite field, with that spectrum's dispersion. A defect's absorption can pull a cell's index below √ε∞.", "check_against_measurements": {"summary": "Against measurements on deposited films, at their measured densities, this method's mean error, and its root-mean-square error in a change, were: Young's modulus 15% high and 31% (9 cases, and 4 with no value); index 31% high and 76% (10 cases, and 7 with no value); dielectric constant κ 4% low and 23% (13 cases, and 1 with no value). Over amorphous materials of all sorts, they were 1% high and 2% for 50 bond lengths, and 1% high and 13% for 53 coordination numbers. The index did no better than predicting no change. No formation energy or thermal conductivity was compared.", "properties": {"Young's modulus": {"bar": "missed, with an error in a change of 31%, against a bar of 22% and 143% for predicting no change", "least_change_taken_as_resolved": "37%"}, "dielectric constant κ": {"bar": "missed, with an error in a change of 23%, against a bar of 15% and 40% for predicting no change", "least_change_taken_as_resolved": "27%"}, "mean bond length": {"bar": "missed, with an error in a change of 2.7% among films, against a bar of 2% and 22% for predicting no change", "least_change_taken_as_resolved": "4%"}, "mean coordination number": {"bar": "missed, with an error in a change of 13% (15% among films), against a bar of 10% and 69% for predicting no change", "least_change_taken_as_resolved": "17%"}}, "failed": {"refractive index": "an error in a change of 76%, against a bar of 3.5% and 18% for predicting no change"}}, "atoms_in_the_cell": {"B": 52, "C": 39, "Si": 7}, "density_g_per_cm3": 2.475, "youngs_modulus_gpa": 299.284, "mean_coordination": 4.041, "mean_bond_length_angstrom": 1.684, "formation_energy_ev_per_atom": 0.238, "pressure_gpa": 1.489, "bulk_modulus_gpa": 198.386, "shear_modulus_gpa": 119.851, "hse06_gap_between_levels_at_gamma_ev": 0.794, "failures": ["It gave no response to a field. Its ε∞ was very uneven or far too large, as a level in the gap can make it, and is left out."], "structure_from_the_learned_potential": {"cubic_cell_side_angstrom": 9.373, "positions_angstrom": {"B": [[5.427, 6.22, 8.089], [4.629, 9.077, 2.901], [3.82, 4.365, 7.799], [8.349, 6.86, 3.537], [0.738, 6.007, 1.733], [2.964, 3.493, 5.174], [7.758, 2.6, 3.829], [2.234, 0.274, 8.823], [4.808, 0.811, 8.657], [3.834, 7.394, 5.0], [0.205, 3.574, 6.396], [7.136, 8.342, 4.694], [5.081, 7.189, 1.121], [1.296, 5.554, 4.209], [1.752, 2.48, 1.747], [7.367, 7.73, 7.45], [0.426, 3.776, 2.469], [2.831, 6.012, 0.838], [0.073, 7.261, 6.097], [8.788, 5.02, 4.634], [3.132, 8.013, 2.585], [6.191, 0.823, 6.429], [4.895, 2.213, 6.872], [7.597, 0.161, 5.571], [0.501, 1.598, 7.215], [1.537, 7.991, 4.394], [7.175, 1.853, 8.168], [5.272, 4.756, 0.8], [8.89, 1.53, 2.994], [7.767, 5.382, 7.27], [8.424, 1.555, 5.014], [2.179, 0.971, 2.959], [4.766, 2.954, 3.468], [3.269, 1.409, 1.48], [4.015, 1.228, 3.163], [9.109, 1.814, 0.54], [5.749, 2.42, 1.037], [1.18, 7.102, 8.677], [3.095, 1.592, 4.563], [1.828, 5.292, 6.799], [3.668, 5.154, 4.801], [3.376, 3.144, 1.226], [7.036, 3.896, 2.819], [2.881, 4.445, 2.555], [7.382, 4.258, 0.247], [5.673, 7.595, 3.126], [2.483, 7.086, 6.898], [6.024, 6.437, 5.538], [4.098, 8.692, 1.168], [2.417, 2.761, 7.408], [3.91, 6.056, 7.219], [1.465, 2.279, 4.68]], "C": [[1.456, 5.092, 2.752], [3.727, 4.753, 1.145], [3.77, 4.067, 3.768], [4.769, 0.609, 7.075], [1.73, 8.732, 2.998], [3.587, 0.453, 0.215], [7.549, 8.199, 8.919], [4.268, 7.73, 3.632], [1.321, 3.905, 7.479], [2.133, 4.93, 5.317], [0.187, 6.692, 4.585], [5.82, 6.168, 0.247], [0.496, 3.1, 0.964], [6.502, 3.777, 1.307], [8.79, 6.891, 1.994], [5.689, 8.513, 1.794], [8.232, 5.059, 8.773], [0.994, 2.145, 3.195], [6.804, 7.04, 4.117], [1.976, 1.206, 7.564], [4.498, 6.15, 5.666], [2.563, 8.05, 5.622], [3.887, 3.882, 9.279], [6.603, 6.409, 7.005], [1.021, 6.664, 7.188], [6.135, 1.412, 9.288], [8.737, 1.575, 8.338], [4.535, 2.282, 2.011], [6.427, 2.374, 6.906], [3.725, 3.215, 6.673], [8.489, 8.417, 6.513], [0.297, 2.136, 5.745], [1.386, 5.949, 0.323], [6.225, 3.221, 3.931], [8.355, 4.564, 6.064], [8.582, 0.744, 1.663], [8.503, 4.071, 3.382], [1.084, 8.602, 9.221], [3.575, 7.224, 1.3]], "Si": [[7.059, 3.347, 5.562], [6.992, 0.055, 0.85], [0.407, 8.58, 1.649], [7.653, 6.602, 0.457], [0.609, 4.403, 9.068], [3.105, 0.407, 6.22], [8.988, 9.083, 8.213]]}}, "structure_relaxed_by_dft": {"cubic_cell_side_angstrom": 9.373, "positions_angstrom": {"B": [[5.481, 6.24, 8.081], [4.598, 9.052, 2.874], [3.851, 4.367, 7.857], [8.358, 6.858, 3.499], [0.753, 5.998, 1.729], [2.944, 3.507, 5.216], [7.763, 2.623, 3.84], [2.238, 0.268, 8.82], [4.811, 0.828, 8.659], [3.815, 7.328, 4.92], [0.149, 3.529, 6.418], [7.095, 8.368, 4.665], [5.079, 7.212, 1.035], [1.3, 5.567, 4.212], [1.764, 2.491, 1.79], [7.426, 7.735, 7.443], [0.416, 3.804, 2.49], [2.834, 6.004, 0.794], [0.084, 7.308, 6.07], [8.751, 5.004, 4.646], [3.112, 8.012, 2.504], [6.185, 0.832, 6.479], [4.877, 2.244, 6.948], [7.557, 0.175, 5.58], [0.507, 1.628, 7.239], [1.547, 7.987, 4.354], [7.191, 1.857, 8.201], [5.298, 4.771, 0.809], [8.87, 1.55, 2.965], [7.794, 5.382, 7.274], [8.356, 1.601, 5.049], [2.185, 0.985, 2.932], [4.789, 3.008, 3.447], [3.266, 1.447, 1.473], [4.011, 1.214, 3.157], [9.101, 1.79, 0.573], [5.799, 2.379, 1.079], [1.176, 7.073, 8.667], [3.086, 1.603, 4.563], [1.626, 5.24, 6.781], [3.662, 5.162, 4.859], [3.421, 3.19, 1.252], [7.034, 3.885, 2.813], [2.875, 4.447, 2.612], [7.444, 4.215, 0.251], [5.67, 7.578, 3.098], [2.475, 7.007, 6.838], [6.072, 6.459, 5.517], [4.123, 8.722, 1.153], [2.381, 2.734, 7.392], [3.96, 6.094, 7.198], [1.432, 2.288, 4.699]], "C": [[1.445, 5.079, 2.764], [3.785, 4.813, 1.268], [3.746, 4.041, 3.822], [4.753, 0.615, 7.079], [1.726, 8.745, 2.972], [3.585, 0.481, 0.21], [7.57, 8.205, 8.918], [4.235, 7.623, 3.536], [1.273, 3.867, 7.48], [2.109, 4.948, 5.346], [0.176, 6.709, 4.574], [5.839, 6.175, 0.239], [0.5, 3.075, 0.993], [6.541, 3.748, 1.294], [8.803, 6.888, 1.972], [5.692, 8.502, 1.776], [8.236, 5.037, 8.76], [0.978, 2.144, 3.235], [6.814, 7.056, 4.081], [1.978, 1.195, 7.571], [4.547, 6.159, 5.641], [2.572, 8.018, 5.592], [3.938, 3.993, 9.327], [6.648, 6.431, 6.997], [0.976, 6.652, 7.179], [6.148, 1.399, 9.312], [8.744, 1.588, 8.366], [4.555, 2.285, 2.02], [6.398, 2.397, 6.965], [3.711, 3.231, 6.709], [8.509, 8.454, 6.503], [0.274, 2.108, 5.755], [1.395, 5.924, 0.313], [6.204, 3.251, 3.934], [8.341, 4.552, 6.072], [8.591, 0.703, 1.683], [8.496, 4.087, 3.387], [1.105, 8.578, 9.196], [3.55, 7.229, 1.21]], "Si": [[7.044, 3.316, 5.563], [7.01, 0.035, 0.852], [0.418, 8.565, 1.624], [7.656, 6.602, 0.446], [0.616, 4.368, 9.076], [3.099, 0.387, 6.206], [8.999, 9.097, 8.206]]}}, "run_times": ["melt and quenches on learned NEPs in LAMMPS, and an anneal on PET-MAD-S 1.6, 6 runs (98 to 102 atoms): 5,452 to 5,950 s each on 4 vCPUs (AMD EPYC).", "r²SCAN+rVV10 relaxation in VASP, 6 runs (98 to 102 atoms): 224 to 783 s each on 16 vCPUs (AMD EPYC, Intel Xeon).", "r²SCAN response to a field in VASP, 4 runs (98 to 102 atoms): 476 to 787 s each on 16 vCPUs (AMD EPYC, Intel Xeon).", "r²SCAN+rVV10 force constants in VASP, 3 runs (98 to 102 atoms): 371 to 500 s each on 16 vCPUs (AMD EPYC).", "r²SCAN+rVV10 elastic constants in VASP, 6 runs (98 to 102 atoms): 410 to 1,063 s each on 16 vCPUs (AMD EPYC, Intel Xeon).", "HSE06 levels in VASP, 4 runs (98 to 102 atoms): 41 to 58 s each on 16 vCPUs (AMD EPYC, Intel Xeon).", "r²SCAN optical spectrum in VASP, 4 runs (98 to 102 atoms): 190 to 253 s each on 16 vCPUs (AMD EPYC, Intel Xeon).", "r²SCAN+rVV10 force constants in VASP, with no result: 300 s on 16 vCPUs (AMD EPYC)."]}